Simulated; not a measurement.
{"formula": "LiNbO2", "space_group": "R3m", "property": "second-order optical susceptibility", "method": {"name": "r²SCAN perturbation theory to third order, for the electrons at low frequency with the ions held", "program": "The DFT code, with our own scripts for the figures over directions", "known_error": "In our tests on 17 crystals with gaps over 1.5 eV in r²SCAN, a main entry was typically 15% from the one measured with infrared light and at worst 3 times it, in NaNO₂, and small entries were far rougher."}, "notes": ["The response has local fields but no excitons, and keeps r²SCAN's own gap, which is about 1.9 eV on its k-mesh, though a mesh can miss the band edges.", "d is half of χ⁽²⁾, in Voigt's notation with x along a and z along c. Symmetry, and Kleinman's at low frequency, gives the entries that aren't listed, and all change sign in the inverted crystal.", "A powder's d is Kurtz and Perry's root mean square over orientations, which ignores phase matching. The largest d is a size, without its sign.", "A direction in square brackets is a lattice vector's.", "The remaining notes are on the crystal's structure and ground state.", "The gap in r²SCAN is typically 20 to 30% too narrow, by our tests."], "values": {"powder_d_pm_per_V": 46.4, "largest_d_with_pump_and_harmonic_polarised_alike_pm_per_V": 67.2, "light_polarised_for_that_d": "along [1 −1 0]", "d_pm_per_V": {"d22": -67.2, "d33": 2.38, "d31": 0.32}, "refractive_indices_for_light_polarised": {"across c": 3.226, "along c": 1.914}, "miller_ratio_pm_per_V": 0.126}, "structure": {"cell": {"a": 2.896, "c": 15.904}, "sites": [["Li", "3a", 0, 0, 0], ["Nb", "3a", 0, 0, 0.1717], ["O", "3a", 0, 0, 0.4216], ["O", "3a", 0, 0, 0.5889]], "relaxed_in": "r²SCAN", "starting_structure": "a calculated one from the Alexandria database"}, "ground_state": {"method": "r²SCAN", "program": "dft", "energy_above_hull_meV_per_atom": 26, "magnetic_order": "none"}, "notes_on_the_results": {"notes": ["Miller's ratio is the powder's d over the cube of the mean linear susceptibility. The run bounds its own numerical error at 0.01 pm/V in an entry of d.", "The remaining notes are on the crystal's structure and ground state.", "The crystal lies 26 meV per atom above another structure of this formula, a measured one (COD 1008671) in space group P6_3/mmc."]}, "run_times": {"this_property": ["r²SCAN DFPT Raman tensors and χ⁽²⁾ with their ground state (4 atoms, 8×8×8 k-mesh, 11×11×11 k-mesh for the density and further k-points of its own for the field's response): 34 s on 16 vCPUs (AMD EPYC)."]}}